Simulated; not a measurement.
{"formula": "Y2ZnO4", "space_group": "C2/m", "property": "point defect", "of": {"defect": "O vacancy", "site": ["O", "4i", 0.0809, 0, 0.6544]}, "method": {"name": "DD-RSH-CAM supercell at one k-point, with the atoms held where r²SCAN left them after a search in PBEsol, and corrected for its size", "program": "VASP 6.6.1, with our DFT code for the band gap and the permittivities, and pydefect 0.10.1 for the correction", "known_error": "Seven anion vacancies' levels were 0.2 eV from measured ones on average."}, "notes": ["In our tests on nine oxides of Zn, Cd or main-group metals, DD-RSH-CAM's gap was always wider than the measured one, by 0.7 eV on average. So this gap may be too wide, and levels may lie nearer one edge or both than is given.", "The remaining notes are on the crystal's structure and ground state.", "The gap in r²SCAN is typically 20 to 30% too narrow, by our tests."], "caution": "Some of these results are doubtful; see the notes after them.", "values": {"host_band_gap_eV": 6.03, "stable_charges": [2, 1, 0], "further_charges_may_be_stable": true, "transition_levels": [{"charges": "+2/+1", "above_valence_band_eV": 4.67, "below_conduction_band_eV": 1.36}, {"charges": "+1/0", "above_valence_band_eV": 5.34, "below_conduction_band_eV": 0.69}]}, "structure": {"cell": {"a": 13.357, "b": 3.541, "c": 9.724, "beta": 121.08}, "sites": [["Y", "4i", 0.1132, 0, 0.4517], ["Y", "4i", 0.3433, 0, 0.1874], ["Zn", "4i", 0.349, 0, 0.7898], ["O", "4i", 0.0809, 0, 0.6544], ["O", "4i", 0.2548, 0, 0.3677], ["O", "4i", 0.298, 0, 0.9326], ["O", "4i", 0.4546, 0, 0.7211]], "relaxed_in": "r²SCAN", "starting_structure": "a guess, made by putting other elements into another crystal's structure, and relaxing or resizing it with learned potentials"}, "ground_state": {"method": "r²SCAN", "program": "our DFT code", "energy_above_hull_meV_per_atom": 63, "magnetic_order": "none"}, "notes_on_the_results": {"notes": ["Charges from +2 to 0 were calculated, in a supercell of 70 atoms whose images lie 9.7 Å apart. There, at one mean-value k-point, away from Γ, VASP relaxed eight defect structures with PBEsol, and then, with r²SCAN, the best at each charge that the defect held. A relaxation stops, often at its first step in the second functional, once it is predicted to gain under 4 meV more in the first or 8 meV in the second, and that gain is counted. One that runs out of steps may have up to 50 meV left. The size correction (after Kumagai and Oba) uses a static permittivity of 11 to 25 by axis. Of three sites it is on the one that is lowest at a charge of +2, by 0.70 and 1.28 eV in PBEsol. Its other charges were started only there, and on another site its levels may differ. Of the four sites that O has, only three were calculated.", "VASP then ran DD-RSH-CAM on three of the defect's structures and on the perfect cell, with the atoms held. Those are the states that were stable in r²SCAN or might become so, and the hybrid hasn't tested any other charge. The valence-band top is the perfect cell's highest level, moved by r²SCAN's step from its k-point to the true top, and the gap of 6.0 eV is DD-RSH-CAM's by our DFT code. DD-RSH-CAM's share of exact exchange falls from 100% at short range to 26% at long range, which is the inverse of the crystal's electronic permittivity, and is half way between at 0.3 Å.", "As the Fermi level rises through the gap, the defect's charge goes from +2 to +1, then 0. (+2/+1) lies 4.67 eV above the valence-band top and 1.36 eV below the conduction-band bottom. (+1/0) lies 5.34 eV above the valence-band top and 0.69 eV below the conduction-band bottom. No negative state was found to be stable in the gap.", "Counting from the valence-band top, the study from r²SCAN's energies, in HSE06's gap of 4.6 eV, has (+2/+1) at 3.59 eV; (+1/0) at 4.16 eV. That puts (+2/+1) 1.04 eV and (+1/0) 0.47 eV below HSE06's conduction-band bottom.", "At a charge of +2, its 4 nearest Y (at first 2.23 Å away) move about 0.2 Å outwards, and its nearest O (at first 2.64 Å away) moves about 0.25 Å inwards. At a charge of +1, with one unpaired electron and 76% of the atoms' spin on four Y, its 4 nearest Y (at first 2.23 Å away) move about 0.1 Å outwards, and its nearest O (at first 2.64 Å away) moves about 0.1 Å inwards. At a charge of 0, its 4 nearest Y (at first 2.23 Å away) move about 0.05 Å outwards, and its nearest O (at first 2.64 Å away) moves about 0.05 Å inwards.", "No run was made at a negative charge, since the search stops where PBEsol shows no level of the defect's own for more electrons, so such a state isn't ruled out."]}, "run_times": {"this_property": ["Our DFT code, r²SCAN DFPT permittivity and Born charges with their ground state (14 atoms, 54 k-points, further k-points of its own for the field's response): 14 s on 16 vCPUs (AMD EPYC).", "Our DFT code, RPA@r²SCAN dielectric matrix at one q-point with its ground state (14 atoms, 3 k-points, 822 empty bands, 150 eV screening cutoff): 11 s on 16 vCPUs (Intel Xeon).", "Our DFT code, DD-RSH-CAM single point (14 atoms, 36 k-points): 45 s on 16 vCPUs (Intel Xeon).", "Our DFT code, DD-RSH-CAM's screened stand-in single point with band energies (14 atoms, 36 k-points, bands at 2 k-points): 63 s on 16 vCPUs (Intel Xeon).", "Our DFT code, r²SCAN single point (14 atoms, 54 k-points): 9 s on 4 vCPUs (Intel Xeon).", "Our DFT code, HSE06 single point with band energies (14 atoms, 36 k-points, bands at 2 k-points): 43 s on 16 vCPUs (Intel Xeon).", "Our DFT code, r²SCAN single point with band energies (14 atoms, 108 k-points, bands at 4 k-points): 16 s on 4 vCPUs (Intel Xeon).", "Our DFT code, r²SCAN DFPT Γ-point phonons, permittivity and Born charges with their ground state (14 atoms, 54 k-points, further k-points of its own for the field's response): 34 s on 16 vCPUs (AMD EPYC).", "pydefect, finite-size charge corrections, 10 runs: 2 s each on 4 vCPUs, summing to 20 s.", "Its runs, timed or not, include those on the perfect crystal, and the semilocal search for the defect's structures."]}}